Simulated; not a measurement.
{"material": "amorphous Ta₇₅Hf₁₉La₆ oxide", "family": "optical oxide films and glasses", "design": {"base": "Ta", "second": "Hf", "second_percent": 19, "third": "La", "third_percent": 6, "fourth": null, "fourth_percent": 0}, "nominal_atomic_percent": {"Hf": 5.68, "La": 1.79, "O": 70.1, "Ta": 22.42}, "method": "One cell of this glass, which learned potentials quenched from the melt and DFT then relaxed. One cell's values scatter about the glass's. Springs kept the hot anions from pairing. So fast a quench leaves more disorder than a real glass has, and the composition may really crystallise or unmix. VASP then calculated the cells in r²SCAN+rVV10 at one k-point, without spin. A cell counts as relaxed if no force is over 0.15 eV/Å. A learned potential proposes how the ions follow a strain or a field, and directions in which it slides are pinned. That can leave one cell's modulus a fifth too high. The moduli are Voigt's averages, an upper bound. Neighbours are counted within 1.32 times the cation's usual distance to its three nearest anions, and their means are over the cations. The mean bond length averages each kind of bond's median. The formation energy is from the elements' crystals and molecules, whose runs had their own cutoff and k-meshes, with no correction. The electrons' responses are plain r²SCAN's. The spectrum is of independent electrons on a finer mesh, with the empty bands raised by HSE06's shift. Tauc's line is fitted where α is 30,000 to 200,000 per cm, and no gap is given where it ends well below the cells' lowest transitions. The index is at 633 nm, from ε∞ in a finite field, with that spectrum's dispersion.", "check_against_measurements": {"summary": "Against measurements on dense films and bulk glasses of oxides and oxynitrides, this method's mean error, and its root-mean-square error in a change, were: density 1% low and 5% (45 cases); Young's modulus 18% low and 21% (29 cases); index 1% high and 3% (34 cases); dielectric constant κ 3% low and 37% (76 cases); Tauc gap 13% low and 23% (31 cases, and 1 with no value). Over amorphous materials of all sorts, they were 1% high and 2% for 50 bond lengths, and 1% high and 13% for 53 coordination numbers. No formation energy or thermal conductivity was compared.", "properties": {"density": {"bar": "met", "least_change_taken_as_resolved": "12%"}, "Young's modulus": {"bar": "missed, with an error in a change of 21% (23% among films), against a bar of 11% and 64% for predicting no change", "least_change_taken_as_resolved": "26%"}, "refractive index": {"bar": "missed, with an error in a change of 4.1% among films, against a bar of 3.5% and 19% for predicting no change", "least_change_taken_as_resolved": "7%"}, "dielectric constant κ": {"bar": "missed, with an error in a change of 37% (45% among films), against a bar of 15% and 90% for predicting no change", "least_change_taken_as_resolved": "57%"}, "Tauc gap": {"bar": "missed, with an error in a change of 23%, against a bar of 9% and 39% for predicting no change", "least_change_taken_as_resolved": "26%"}, "mean bond length": {"bar": "missed, with an error in a change of 2.7% among films, against a bar of 2% and 22% for predicting no change", "least_change_taken_as_resolved": "4%"}, "mean coordination number": {"bar": "missed, with an error in a change of 13% (15% among films), against a bar of 10% and 69% for predicting no change", "least_change_taken_as_resolved": "17%"}}}, "atoms_in_the_cell": {"Hf": 6, "La": 2, "O": 70, "Ta": 22}, "density_g_per_cm3": 7.782, "youngs_modulus_gpa": 81.938, "mean_coordination": 5.7, "mean_bond_length_angstrom": 2.031, "formation_energy_ev_per_atom": -3.2, "static_dielectric_constant": 19.799, "refractive_index": 2.086, "tauc_gap_ev": 4.741, "bulk_modulus_gpa": 66.023, "shear_modulus_gpa": 31.682, "electronic_dielectric_constant": 4.186, "hse06_gap_between_levels_at_gamma_ev": 4.674, "failures": [], "structure_from_the_learned_potential": {"cubic_cell_side_angstrom": 11.216, "positions_angstrom": {"Hf": [[2.853, 2.352, 9.356], [2.864, 2.044, 3.111], [1.061, 10.688, 2.16], [9.233, 4.542, 1.788], [7.961, 6.658, 4.386], [9.052, 9.893, 0.477]], "La": [[3.855, 8.993, 2.613], [9.635, 4.196, 6.0]], "O": [[4.63, 2.688, 3.914], [0.703, 8.422, 8.486], [1.84, 1.677, 4.877], [5.212, 8.567, 6.382], [1.809, 6.806, 2.043], [7.953, 6.143, 1.742], [5.36, 10.251, 4.049], [8.255, 4.503, 3.704], [7.961, 8.351, 8.193], [10.912, 5.517, 2.054], [6.322, 1.351, 8.798], [10.097, 2.217, 4.714], [7.788, 8.597, 4.991], [5.496, 6.55, 7.566], [1.078, 6.107, 10.498], [5.34, 7.464, 1.61], [3.474, 4.987, 0.736], [3.144, 8.18, 10.039], [2.837, 11.212, 2.964], [6.153, 4.066, 8.216], [7.677, 11.025, 10.712], [1.359, 1.362, 10.336], [3.505, 7.707, 4.449], [9.621, 2.436, 1.916], [3.347, 10.421, 6.176], [10.783, 11.156, 0.766], [3.389, 5.654, 8.829], [0.566, 3.746, 0.238], [0.955, 5.849, 7.828], [9.443, 4.563, 10.994], [8.482, 6.062, 6.081], [6.571, 3.662, 5.711], [3.371, 5.29, 6.092], [5.18, 9.727, 9.093], [4.001, 0.748, 9.925], [6.773, 10.231, 6.972], [0.767, 3.961, 5.909], [1.117, 8.964, 3.236], [1.34, 3.717, 8.996], [4.962, 10.359, 0.355], [9.991, 3.73, 8.381], [9.183, 11.045, 7.867], [8.874, 11.195, 5.064], [5.463, 1.194, 6.164], [3.73, 2.355, 1.285], [2.329, 10.491, 8.754], [0.674, 10.448, 6.112], [9.951, 7.111, 3.909], [9.907, 9.35, 9.949], [9.859, 1.704, 10.15], [9.961, 6.427, 9.162], [2.273, 9.97, 0.612], [8.284, 2.265, 7.133], [4.335, 3.58, 9.968], [5.899, 6.233, 4.619], [10.37, 8.5, 1.387], [2.802, 7.876, 7.237], [6.111, 5.106, 10.925], [6.15, 2.081, 0.286], [10.002, 8.711, 6.713], [1.152, 1.586, 1.888], [2.013, 3.946, 2.792], [8.571, 10.871, 2.236], [5.979, 7.19, 9.798], [10.946, 0.152, 3.613], [7.69, 8.432, 0.305], [11.194, 1.575, 7.217], [5.976, 4.204, 2.161], [3.152, 2.782, 7.469], [7.357, 1.836, 3.565]], "Ta": [[0.023, 7.52, 2.64], [6.001, 0.523, 10.524], [5.183, 10.537, 5.798], [4.466, 6.793, 5.683], [9.678, 1.532, 8.293], [1.703, 5.039, 1.371], [9.107, 1.058, 3.283], [6.363, 3.373, 3.867], [6.415, 2.429, 7.246], [3.448, 10.068, 10.378], [6.681, 6.919, 0.56], [8.52, 9.803, 6.209], [9.925, 8.184, 8.565], [2.026, 4.358, 7.117], [10.841, 4.747, 9.725], [1.992, 6.995, 9.061], [0.254, 0.985, 5.347], [4.92, 3.617, 0.681], [6.09, 8.404, 8.164], [5.241, 5.369, 9.167], [0.056, 1.781, 0.329], [1.967, 9.589, 7.197]]}}, "structure_relaxed_by_dft": {"cubic_cell_side_angstrom": 11.123, "positions_angstrom": {"Hf": [[2.805, 2.338, 9.433], [2.9, 2.104, 3.018], [1.023, 10.683, 2.321], [9.18, 4.545, 1.849], [7.981, 6.678, 4.299], [9.0, 9.843, 0.513]], "La": [[3.795, 8.906, 2.461], [9.345, 4.2, 6.134]], "O": [[4.596, 3.012, 3.793], [0.685, 8.326, 8.304], [2.009, 1.682, 4.806], [5.191, 8.395, 6.181], [1.841, 6.869, 1.936], [7.972, 6.241, 1.88], [5.331, 10.113, 3.867], [8.322, 4.591, 3.769], [7.882, 8.309, 8.108], [10.875, 5.526, 2.063], [6.136, 1.218, 8.701], [9.896, 2.308, 4.787], [7.694, 8.585, 4.867], [5.431, 6.446, 7.432], [1.088, 6.058, 10.346], [5.372, 7.39, 1.574], [3.559, 4.979, 0.75], [3.047, 8.066, 9.917], [2.894, 0.051, 2.868], [6.114, 3.974, 8.109], [7.576, 10.82, 10.562], [1.259, 1.363, 10.304], [3.557, 7.473, 4.269], [9.59, 2.483, 1.936], [3.302, 10.249, 5.998], [10.71, 11.072, 0.883], [3.351, 5.535, 8.685], [0.557, 3.763, 0.255], [0.91, 5.714, 7.625], [9.323, 4.633, 10.959], [8.302, 6.122, 6.073], [6.771, 3.542, 5.725], [3.271, 5.136, 5.965], [5.04, 9.615, 8.955], [3.884, 0.692, 9.883], [6.652, 10.104, 6.898], [0.683, 3.487, 5.981], [1.166, 8.929, 3.335], [1.334, 3.696, 8.953], [4.824, 10.131, 0.324], [9.877, 3.62, 8.44], [9.094, 10.839, 7.848], [8.592, 0.06, 5.022], [5.393, 1.146, 5.969], [3.649, 2.37, 1.14], [2.245, 10.403, 8.583], [0.662, 10.563, 6.021], [9.983, 7.037, 4.033], [9.962, 9.304, 9.933], [9.642, 1.604, 10.23], [9.876, 6.399, 9.029], [2.124, 9.884, 0.629], [8.193, 2.124, 7.226], [4.369, 3.552, 9.898], [5.869, 5.804, 4.486], [10.234, 8.472, 1.526], [2.773, 7.76, 7.072], [6.159, 5.04, 10.783], [6.083, 1.948, 0.278], [9.935, 8.657, 6.608], [1.143, 1.652, 1.95], [2.016, 4.002, 2.76], [8.46, 10.866, 2.225], [5.928, 7.108, 9.665], [10.853, 0.344, 3.723], [7.738, 8.306, 0.197], [0.029, 1.47, 7.379], [6.284, 4.152, 1.976], [3.167, 2.685, 7.513], [7.285, 2.076, 3.51]], "Ta": [[0.077, 7.483, 2.697], [5.886, 0.381, 10.421], [5.124, 10.385, 5.618], [4.436, 6.587, 5.558], [9.589, 1.425, 8.362], [1.754, 5.074, 1.306], [8.931, 1.136, 3.352], [6.319, 3.699, 3.883], [6.315, 2.302, 7.169], [3.254, 9.953, 10.275], [6.717, 6.821, 0.547], [8.428, 9.744, 6.156], [9.814, 8.19, 8.495], [1.989, 4.171, 7.07], [10.728, 4.75, 9.693], [1.977, 6.909, 8.823], [0.337, 1.317, 5.411], [5.002, 3.565, 0.665], [5.992, 8.321, 8.029], [5.217, 5.291, 9.054], [11.098, 1.804, 0.441], [1.86, 9.517, 7.018]]}}, "run_times": ["melt and quench on the learned potential PET-MAD-S 1.6, 3 runs (100 atoms): 4,343 to 5,926 s each on 4 vCPUs (Intel Xeon).", "r²SCAN+rVV10 relaxation in VASP, 6 runs (97 to 101 atoms): 353 to 2,217 s each on 16 vCPUs (AMD EPYC, Intel Xeon).", "r²SCAN response to a field in VASP, 4 runs (97 to 101 atoms): 1,477 to 5,125 s each on 16 vCPUs (AMD EPYC, Intel Xeon).", "r²SCAN+rVV10 force constants in VASP, 4 runs (97 to 101 atoms): 710 to 1,078 s each on 16 vCPUs (AMD EPYC, Intel Xeon).", "r²SCAN+rVV10 elastic constants in VASP, 6 runs (97 to 101 atoms): 1,022 to 1,942 s each on 16 vCPUs (AMD EPYC, Intel Xeon).", "HSE06 levels in VASP, 4 runs (97 to 101 atoms): 298 to 445 s each on 16 vCPUs (AMD EPYC, Intel Xeon).", "r²SCAN optical spectrum in VASP, 4 runs (97 to 101 atoms): 694 to 998 s each on 16 vCPUs (AMD EPYC, Intel Xeon).", "melt and quench on the learned potential PET-MAD-S 1.6 (with VASP's single points, to correct its pressure), 3 runs (97 to 101 atoms): 6,928 to 8,053 s each on 4 vCPUs (AMD EPYC)."]}